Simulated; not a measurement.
{"formula": "GdNi4P2", "space_group": "P4_2/mnm", "property": "magnetic moments under pressure", "method": {"name": "r²SCAN, from cells of slightly less and more volume with the shape and atoms relaxed, at 0 K", "program": "dft", "known_error": "In our tests of r²SCAN on three strongly magnetic metals, the net moment's fall with pressure was within 12% of the measured one in two of them, but three times too small in YFe₂, and in 29 crystals whose d ln m/d ln V was 1 or more, another meta-GGA found no magnetic order in half, and typically differed by a factor of two in the rest."}, "notes": ["The remaining notes are on the crystal's structure and ground state.", "r²SCAN can choose the wrong magnetic order in a metal."], "structure": {"cell": {"a": 7.098, "c": 3.575}, "sites": [["Gd", "2a", 0, 0, 0], ["Ni", "8i", 0.162, 0.5847, 0], ["P", "4f", 0.2791, 0.2791, 0]], "relaxed_in": "r²SCAN", "starting_structure": "a calculated one from the Open Quantum Materials Database"}, "values": {"log_moment_slope_with_log_volume": 0.11, "hydrostatic_bulk_modulus_GPa": 177}, "ground_state": {"method": "r²SCAN", "program": "dft", "energy_above_hull_meV_per_atom": 17, "magnetic_order": "antiferromagnetic"}, "notes_on_the_results": {"notes": ["With 2% less and more volume (steps of 0.02 in ln V), and the shape and atoms relaxed, in the same magnetic order, the pressure changes by +3.71 and −3.39 GPa, which is a bulk modulus of 177 GPa. Each 1% of volume changes a by 0.37% and c by 0.26%.", "The integral of the spin density's size, which is 1.07 μB per atom, changes by −0.21% when squeezed and by +0.24% when stretched, so d ln m/d ln V is 0.11."]}, "run_times": {"this_property": ["r²SCAN relaxation in a fixed cell, 5 runs (14 atoms, 504 k-points, spin-polarised): from 30 s (1 step) to 68 s (2 steps) on 16 vCPUs, summing to 4.2 min."]}}